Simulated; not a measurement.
{"formula": "Sr2PdGa3Sn4", "space_group": "P-4m2", "property": "orbital make-up of the electronic states", "method": {"name": "r²SCAN, with Löwdin's projections of the states", "program": "our DFT code", "known_error": "In our tests on 61 crystals, our DFT code and VASP agreed within 0.05 eV on a centre and 1 point on a share nine times in ten, but another choice of orbitals often changes a share by 10 to 60% of itself, and typically moves a centre by 0.1 eV, or by 0.3 for an early metal's d and 0.7 for a metal's p."}, "notes": ["Our DFT code projects the states on free atoms' orbitals, made orthogonal by Löwdin's method, and our own script averages over energy, so counts and shares are approximate.", "A shell's centre is the mean energy of the middle 80% of its filled states, over all its element's atoms, and its marks are the means around their 10% and 90% points. Its count includes its share of the bonds, so a formally empty shell has one too.", "Energies are from the Fermi level, and states are counted down to −12 eV, or −17 for Ga 4s, Ga 4p, Sn 5s and Sn 5p. A shell may have gaps between its marks, so its centre is a mean and needn't be a level. Weight in a distant band can pull a mark far out, and the centre too.", "Densities of states are of both spins, and are converged to about 5%, except beside narrow peaks and in dips. Those at the Fermi level are averaged over about 0.1 eV, so beside a steep edge they take in its tail.", "The rest of the states lies in shells that aren't named, such as most elements' outer s, or in no orbital, as between the atoms. Most metals' empty p shells aren't projected on, so their neighbours' counts and shares take in part of that weight.", "The empty d shell of Sr is projected on for the shares, and not for the counts.", "The d shell of Sr is wide enough to take in part of the neighbours' states, so its weight at the Fermi level can be too high.", "These states are calculated without spin–orbit coupling, which would split Sn 5p.", "The remaining notes are on the crystal's structure and ground state.", "r²SCAN puts grey tin, the reference for Sn, about 0.1 eV per atom too far below white tin, the metal (against the real difference in Mehl et al., arXiv:2010.07168). So a metal's formation energy can be about 0.1 eV too high for each Sn atom, as our fit to measured intermetallics also finds, with a wide scatter. That changes its energy above the hull only where elemental Sn is a competing phase."], "values": {"filled_shells": {"Pd 4d": {"electrons_per_atom": 9.5, "centre_eV": -2.93, "lower_mark_eV": -3.9, "upper_mark_eV": -1.7}, "Ga 4s": {"electrons_per_atom": 1.2, "centre_eV": -6.64, "lower_mark_eV": -10.0, "upper_mark_eV": -1.8}, "Ga 4p": {"electrons_per_atom": 2.3, "centre_eV": -3.71, "lower_mark_eV": -8.6, "upper_mark_eV": -0.8}, "Sn 5s": {"electrons_per_atom": 1.4, "centre_eV": -7.48, "lower_mark_eV": -10.2, "upper_mark_eV": -2.2}, "Sn 5p": {"electrons_per_atom": 2.8, "centre_eV": -3.17, "lower_mark_eV": -7.4, "upper_mark_eV": -0.7}}, "states_at_the_fermi_level_per_eV_per_atom": 0.4, "mean_states_per_eV_per_atom_in_ranges_from_the_fermi_level": {"−1.5 to 0 eV": 0.4, "−0.3 to 0 eV": 0.41, "0 to 0.3 eV": 0.3, "0 to 1.5 eV": 0.39}, "shares_at_the_fermi_level_percent": {"Sn 5p": 39, "Ga 4p": 19, "Sr 4d": 14, "Ga 4s": 8, "Sn 5s": 7, "Pd 4d": 6, "the rest": 7}, "states_at_the_fermi_level_per_eV_per_atom_of_its_element": {"Sr 4d": 0.28, "Pd 4d": 0.23, "Ga 4s": 0.1, "Ga 4p": 0.25, "Sn 5s": 0.073, "Sn 5p": 0.39}}, "structure": {"cell": {"a": 4.84, "c": 10.822}, "sites": [["Sr", "2g", 0, 0.5, 0.2311], ["Pd", "1a", 0, 0, 0], ["Ga", "1b", 0.5, 0.5, 0], ["Ga", "2g", 0, 0.5, 0.6326], ["Sn", "1c", 0.5, 0.5, 0.5], ["Sn", "1d", 0, 0, 0.5], ["Sn", "2g", 0, 0.5, 0.879]], "relaxed_in": "r²SCAN", "starting_structure": "a calculated one from the Alexandria database"}, "ground_state": {"method": "r²SCAN", "program": "our DFT code", "energy_above_hull_meV_per_atom": 104, "magnetic_order": "none"}, "notes_on_the_results": {"notes": ["Within 1.5 eV of the Fermi level the density of states, per eV and atom and averaged over about 0.1 eV, is highest (0.58) at +0.75 eV. Within 1.5 eV of the Fermi level it is lowest (0.27) at +0.25 eV."]}, "run_times": {"this_property": ["Our DFT code, r²SCAN single point with density of states, 2 runs (10 atoms, 256 k-points, 1,176-point k-mesh for the density of states): 39 to 42 s each on 16 vCPUs (AMD EPYC).", "Of these, the runs added for the analysis of the shells (methods run: r²SCAN) used 11 vCPU-minutes.", "Of these, the runs added for the analysis of the Fermi level (methods run: r²SCAN) used 10 vCPU-minutes.", "A calculation may also rest on runs that weren't added for it."]}}